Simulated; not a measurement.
{"formula": "Cu2PdSe3", "space_group": "C2/m", "property": "optical response and colour of a metal", "method": {"name": "r²SCAN", "program": "dft", "known_error": "In our tests on 21 metals, its reflectance near 633 nm missed the measured one by 4 percentage points in the median, but by 19 to 28 in copper, TiN and AuAl₂, and in an earlier test by 38 in VN."}, "notes": ["The spectrum is that of independent particles, without local fields or spin–orbit coupling. The free electrons' damping isn't calculated, but taken as 0.1 eV. The transitions between bands are smeared by 0.1 eV, and their lifetimes, which would smooth peaks and dips, are left out.", "A reflectance is a flat surface's at normal incidence, and the colour is that of its mirror reflection in daylight. They and ε are means over polarisations. The film is free-standing and has that mean ε, and the sunlight is AM1.5G. The sphere is far smaller than the wavelength, and a value for a range is a mean over photon energy.", "r²SCAN puts the filled d bands of Cu too high, so any transitions from them begin too low, in a true metal by some tenths of an eV.", "The lowest plasmon is taken as the first energy at which ε₁ rises through zero with an ε₂ under 2, or under 5 if that zero is sharp. The strongest peak of energy loss can lie far higher. Over 8 eV ε₁ often grazes zero, so the plasmon can be many eV wide, and another zero could have counted. Its energy hasn't been tested against measurement."], "structure": {"cell": {"a": 18.727, "b": 3.796, "c": 6.545, "beta": 95.52}, "sites": [["Cu", "4i", 0.0402, 0, 0.1664], ["Cu", "4i", 0.29, 0, 0.569], ["Pd", "4i", 0.3455, 0, 0.9677], ["Se", "4i", 0.0888, 0, 0.8378], ["Se", "4i", 0.2461, 0, 0.2147], ["Se", "4i", 0.4169, 0, 0.641]], "relaxed_in": "r²SCAN", "starting_structure": "a calculated one from the Alexandria database"}, "values": {"unscreened_plasma_energy_of_free_electrons_eV": 2.79, "least_unscreened_plasma_energy_over_polarisations_eV": 2.21, "polarisation_of_plasmon_and_onset": "in the direction in which the crystal conducts best", "lowest_plasmon_eV": 17.85, "interband_onset_eV": null, "reflectance_percent": {"450 nm": 40, "550 nm": 45, "633 nm": 57, "650 nm": 57}, "permittivity_at_633_nm": {"ε1": -5.0, "ε2": 10}, "interband_ε2": {"0.5 eV": 52, "0.75 eV": 42, "1 eV": 28, "1.25 eV": 19, "1.5 eV": 17, "2 eV": 9.4, "3 eV": 4.1, "5 eV": 6.0}, "plasmonic_quality_−ε1/ε2_at_633_nm": 0.5, "colour_CIELAB": {"L*": 75, "a*": 5, "b*": 9, "C*": 10}, "sunlight_absorbed_by_an_opaque_piece_percent": 45, "daylight_through_a_10_nm_film_percent": 47, "width_of_hyperbolic_range_eV": 0.0, "absorption_of_a_small_sphere_in_water_um2_per_um3": {"400 to 700 nm": 35, "700 to 1350 nm": 7.7}, "mean_interband_ε2_from_800_to_2500_nm": 30}, "ground_state": {"method": "r²SCAN", "program": "dft", "energy_above_hull_meV_per_atom": 72, "magnetic_order": "none"}, "notes_on_the_results": {"notes": ["The free electrons' plasma energy is 2.79 eV (3.3 along b, 2.8 along c and 2.2 perpendicular to the bc plane). The plasmon is given for light polarised in the direction in which the crystal conducts best. That polarisation's ε₁ first rises through zero at 3.06 eV, but with an ε₂ of 4.3 that is too damped to count as a plasmon. With such a loss a zero counts only if its width is under a fifth of its energy, and this one's width is 2.18 eV. The lowest zero that is sharp, or has little loss, is the plasmon at 17.85 eV.", "Up to 8 eV, the mean ε₂ of the transitions between bands has a local peak of 6.0 at 5.0 eV. For light polarised in the direction in which the crystal conducts best, the ε₂ of the transitions between bands is already over 1 at 0.3 eV, the lowest energy that is looked at, so no onset is given. A clear window, in which it stays under 1 just above the plasmon, is looked for only where the plasmon lies under 5 eV.", "At 633 nm, by axis, ε is −7.0 + 7.3i at 43° from a, −4.7 + 12i along b and −3.3 + 11i at 37° from c. Depending on the polarisation, the reflectance runs from 52 to 63%, a contrast of 11 points.", "Between 0.5 and 5 eV, a small sphere of it in water absorbs with its most prominent peak at 2.88 eV, where its cross-section for each volume is 52 μm² per μm³ and ε is −2.2 + 4.1i for the polarisation that absorbs most. The sphere's plasmon needs ε₁ near −3.5 and a small ε₂.", "From 2.77 eV to 3.22 eV, ε₁ is negative for one polarisation and positive for another, and that is the widest of several such stretches. But to count as hyperbolic it has to be larger in size than ε₂ in both, and no such range is 0.05 eV wide. Within that stretch it comes nearest at 3.05 eV, where ε is −0.74 + 3.5i nearly perpendicular to the bc plane and 0.89 + 4.4i at 5° from c."]}, "run_times": {"this_property": ["r²SCAN single point with independent-particle optics (12 atoms, 288 k-points, 144-point k-mesh for the optics, 184 bands, k·p interpolation between the k-points): 3.5 min on 16 vCPUs (Intel Xeon)."]}}